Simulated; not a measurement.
{"formula": "Zn2TeSe", "space_group": "R3m", "property": "point defect", "of": {"defect": "N on Se's site"}, "method": {"name": "HSE06 supercell at one k-point, with the atoms held where r²SCAN+rVV10 left them after a search in PBEsol, and corrected for its size", "program": "VASP 6.6.1, with our DFT code for the band gap and the permittivities, and pydefect 0.10.1 for the correction", "known_error": "Only two deep acceptors' levels were checked, which were 0.06 and 0.13 eV deeper than measured."}, "notes": ["Charges from +1 to −1 were calculated, in a supercell of 48 atoms whose images lie 11.0 Å apart. There, at one mean-value k-point, away from Γ, VASP relaxed ten defect structures with PBEsol, and then, with r²SCAN+rVV10, the best at each charge that the defect held. A relaxation stops, often at its first step in the second functional, once it is predicted to gain under 4 meV more in the first or 8 meV in the second, and that gain is counted. One that runs out of steps may have up to 50 meV left. The size correction (after Kumagai and Oba) uses a static permittivity of 10.0 to 10.2 by axis.", "Only the nearest neighbours are listed, so longer bonds may be left out.", "A shallow level's depth isn't the hybrid's own, since the model takes its mass and permittivity from the study in r²SCAN.", "The remaining notes are on the crystal's structure and ground state.", "Without spin–orbit coupling, a narrow gap in r²SCAN+rVV10 of a compound of Sb, Te, Hg or Tl can be too wide as well as too narrow.", "With spin–orbit coupling a gap in r²SCAN+rVV10 is usually too narrow, so it needn't be nearer the real one than the gap without."], "caution": "Some of these results are doubtful; see the notes after them.", "values": {"host_band_gap_eV": 1.55, "stable_charges": [0, -1], "transition_levels": [{"charges": "0/-1", "above_valence_band_eV": 0.06, "below_conduction_band_eV": 1.48, "kind": "shallow acceptor"}]}, "structure": {"cell": {"a": 4.151, "c": 20.311}, "sites": [["Zn", "3a", 0, 0, 0], ["Zn", "3a", 0, 0, 0.4894], ["Te", "3a", 0, 0, 0.6189], ["Se", "3a", 0, 0, 0.1201]], "relaxed_in": "r²SCAN+rVV10", "starting_structure": "a calculated one from the Materials Project"}, "ground_state": {"method": "r²SCAN+rVV10", "program": "our DFT code", "energy_above_hull_meV_per_atom": 31, "magnetic_order": "none"}, "notes_on_the_results": {"notes": ["VASP then ran HSE06 on two of the defect's structures and on the perfect cell, with the atoms held. Those are the states that were stable in r²SCAN or might become so, and the hybrid hasn't tested any other charge. The valence-band top is the perfect cell's highest level, moved by r²SCAN's step from its k-point to the true top, and the gap of 1.5 eV is HSE06's by our DFT code. These values leave out spin–orbit coupling, which narrows the ground state's gap by 0.26 eV.", "As the Fermi level rises through the gap, the defect's charge goes from 0 to −1. (0/−1) is shallow: no deeper state of its hole was found, and a hydrogen-like model with a calculated band mass of 0.47 free-electron masses binds it by roughly 0.062 eV. No positive state was found to be stable in the gap.", "Counting from the valence-band top, the study from r²SCAN+rVV10's energies, in the same gap, has (0/−1) shallow, about 0.062 eV from the valence-band top by a hydrogen-like model.", "At a charge of −1, it has 4 Zn at 1.96 to 2.00 Å, where Se had 4 Zn at 2.44 to 2.51 Å.", "In HSE06 some of the charge is in a band at a charge of 0, so that state is left out.", "These further numbers aren't settled. A state at a charge of 0 isn't counted, since some of the charge is in a band. If it is counted, then by HSE06's own states, at 0 and −1, (0/−1) lies 0.05 eV above the valence-band top. The energy of so spread a hole depends on the cell. At its one k-point, the perfect crystal's highest filled level lies 0.26 eV below the valence-band top, and the hole gains up to 0.11 eV by exchange with itself.", "The remaining notes are on the crystal's structure and ground state.", "Another structure of this formula, one from Alexandria in space group I-42d, lies 17 meV per atom below the crystal."]}, "run_times": {"this_property": ["Our DFT code, r²SCAN single point, 2 runs (4 atoms): 4 s (108 k-points) and 7 s (392 k-points) on 4 vCPUs.", "Our DFT code, r²SCAN single point with band energies, 3 runs (4 atoms): from 5 s (108 k-points, bands at 68 k-points) to 9 s (108 k-points, bands at 3 k-points) on 4 vCPUs, summing to 19 s.", "Our DFT code, HSE06 single point (4 atoms, 196 k-points): 26 s on 16 vCPUs (Intel Xeon).", "Our DFT code, r²SCAN DFPT Γ-point phonons, permittivity and Born charges with their ground state (4 atoms, 256 k-points, 864-point k-mesh for the density and further k-points of its own for the field's response): 2.5 min on 4 vCPUs (Intel Xeon Platinum 8488C).", "pydefect, finite-size charge corrections, 10 runs: 2 to 3 s each on 4 vCPUs, summing to 27 s.", "Its runs, timed or not, include those on the perfect crystal, and the semilocal search for the defect's structures."]}}